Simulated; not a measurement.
{"formula": "SrIrGa", "space_group": "P4/nmm", "property": "phonon-limited electrical resistivity", "method": {"name": "An attempt at harmonic phonons and their coupling to the electrons by linear response in PBEsol, with spin–orbit coupling, and then at the Boltzmann equation, whose result our own script scales to the converged plasma energy", "program": "dft"}, "notes": ["The second relaxation has no spin–orbit coupling.", "It's in PBEsol since we don't run r²SCAN's linear response with spin–orbit coupling."], "caution": "Some of these results are doubtful; see the notes after them.", "structure": {"origin_choice": 2, "cell": {"a": 4.381, "c": 7.452}, "sites": [["Sr", "2c", 0.25, 0.25, 0.3059], ["Ir", "2a", 0.75, 0.25, 0], ["Ga", "2c", 0.25, 0.25, 0.8329]], "relaxed_in": "r²SCAN", "starting_structure": "a calculated one from the Open Quantum Materials Database"}, "values": {"resistivity_300K_microohm_cm": null}, "ground_state": {"method": "r²SCAN", "program": "dft", "energy_above_hull_meV_per_atom": 0, "magnetic_order": "none"}, "notes_on_the_results": {"notes": ["No value is given. It is a semimetal or a poor metal, with a plasma energy of 1.4 eV in PBEsol, whose few carriers depend too much on the functional and the mesh.", "The run for the linear response has 3.0 times as many states at the Fermi level as the ground state's, so its coupling could be that of another state. Relaxed again, its volume is 3.1% smaller. The run's numbers follow all the same. They may be far off.", "The DFT code relaxed the crystal again in PBEsol, where its volume is 3.1% smaller. Linear response gave its harmonic phonons and their coupling to the electrons, with spin–orbit coupling, on a mesh that stands for a supercell 11 Å wide. The electrons' smearing of 0.4 eV, with which the phonons were calculated, can hide a weak charge-density wave. For the sums over the Fermi surface, the phonons and their coupling were interpolated onto a much denser mesh.", "By the Boltzmann equation, phonons give a perfect crystal 112 μΩ cm at 300 K, as the inverse of its mean conductivity. It is 98.2 in the plane of a and b, and 153 along c.", "Carriers, in PBEsol: a plasma energy of 1.36 eV, 0.36 states per eV per atom at the Fermi level, and a root mean square speed of 0.21 × 10⁶ m/s. The plasma energy is a root mean square over directions. It is 1.46 in the plane of a and b, and 1.16 along c.", "Scattering: λ = 0.20, and λ_tr = 0.22 with each collision counted by how much it turns the current. Half of λ_tr comes from phonons under 8.8 meV. The lifetime, by Drude's formula, is 23.6 fs.", "In μΩ cm, the resistivity is 1207 λ_tr over the square of the plasma energy in eV, times 0.98 for how fully 300 K excites the phonons, and times 0.81 for the rest: the current favours the states that scatter least, and the bands change within kT of the Fermi level. With only the temperature and the phonons' excitation changed, as in Ziman's formula, it rises by 0.347% per K at 300 K, and falls to 22.8 μΩ cm at 77 K, where that formula errs high. Half of the resistivity at 77 K comes from phonons under 6.7 meV.", "The mean free path, weighted by the current, is 7.31 nm. A square wire 8 nm wide along a, the best of three directions at right angles, would have 136 μΩ cm, if its walls scatter every electron diffusely. Wires in other directions may differ: in our two tests on cubic metals, they gave up to 7% more in NiAl, and about twice as much in ReO₃.", "By Drude's formula, the resistivity is scaled from the plasma energy on the Fermi surface's mesh to the converged one. The mean free path isn't scaled, and its change with the mesh isn't given. With an eighth of the points on the mesh for the Fermi surface, the resistivity comes out within 1%, and the wire's differs by 1%. The full mesh's density of states is within 3% of the converged one. The phonons' own mesh wasn't refined. At q = (0, 0, 0.5), q = (0.5, 0, 0.5) and q = (0.5, 0.5, 0.5) in the reciprocal axes of the cell that is given, where a distortion would double the primitive cell, the phonons are merely interpolated, so an instability there could be missed.", "The remaining notes are on the crystal's structure and ground state.", "The ground state's bands, in r²SCAN, touch or overlap only slightly, and that functional can close a real gap.", "Spin–orbit coupling takes the ground state's density of states at the Fermi level from 0.12 to 0.26 per eV per atom."], "on_the_method": {"known_error": "In our tests on 16 heavy metals it gave 0.6 to 1.3 times the measured resistivities, and typically 0.85 times. Those runs had passed the checks that this one failed."}}, "run_times": {"this_property": ["PBEsol single point, 2 runs (6 atoms): 3 s (64 k-points) and 5 s (640 k-points) on 4 vCPUs (AMD EPYC).", "PBEsol relaxation (6 atoms, 294 k-points, 5 steps): 8 s on 4 vCPUs (AMD EPYC).", "PBEsol+SOC DFPT electron–phonon coupling with its ground state, Boltzmann resistivity and Eliashberg equations (6 atoms, 216 k-points, 8-point q-mesh, 4,096-point fine k- and q-mesh): 51 min on 60 vCPUs (Intel Xeon).", "Together these used 51 vCPU-hours."]}}